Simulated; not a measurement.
{"formula": "Sr2MgAs2", "space_group": "Cmc2_1", "property": "lattice thermal conductivity", "of": {"temperature_K": 300}, "method": {"name": "the phonons' Boltzmann equation with three-phonon, four-phonon and isotope scattering, and wave-like tunnelling between branches, on forces from r²SCAN+rVV10", "program": "The DFT code, phono3py 4.13 and FourPhonon 1.3, with our own scripts for the force constants", "known_error": "In our test of r²SCAN near 300 K on 44 crystals that are bonded in three dimensions, it lay typically 13% above single crystals' measured values and 50% above polycrystals', and one in ten was off by a factor of 2."}, "notes": ["Sr and Mg are ordered here on sites with like surroundings, over which a real sample may mix them at random. The conductivity is the ordered model's. Scattering by disorder is left out, so the disordered alloy's may be several times lower, above all where it mixes unlike masses.", "The conductivity is a mean over directions, for the perfect lattice as it is at 0 K, whether or not that survives to this temperature.", "The force constants were fitted to the forces in 142 randomly displaced supercells, with Born charges found by perturbation theory with r²SCAN.", "The strongest bonds set the cubic forces' share, which says little of a loosely held atom.", "The carriers' medians are weighted by the heat that each mode carries, and that of the free path needn't be the product of the other two. These medians follow whichever modes still carry the heat, so more scattering can raise them.", "Branches are counted from the lowest at each wavevector.", "The phonons' mesh has 810 wavevectors, and a listed mode's share of the heat is that of all its equivalent wavevectors together. The modes nearest Γ also stand for the longer waves that the mesh misses, so their shares, and those of the lowest frequencies, depend on the mesh.", "Tunnelling between branches is in the conductivity, and is left out of the shares of the heat and of the medians.", "An element's sites are numbered in the order in which the structure lists them.", "Wavevectors q are in the reciprocal axes of the conventional cell. After ≡ comes the shortest equivalent one.", "The remaining notes are on the crystal's structure and ground state.", "The gap in r²SCAN+rVV10 is typically 20 to 30% too narrow, by our tests."], "values": {"conductivity_W_per_m_K": 2.8, "conductivity_by_axis_W_per_m_K": {"a": 3.5, "b": 2.0, "c": 2.8}, "isotopically_pure_conductivity_W_per_m_K": 2.8, "conductivity_in_100_nm_grains_W_per_m_K": 1.9, "conductivity_by_axis_within_one_100_nm_grain_W_per_m_K": {"a": 2.5, "b": 1.2, "c": 2.0}, "frequency_below_which_heat_is_carried_in_100_nm_grains_cm-1": {"50%": 56, "90%": 121}, "percent_of_heat_by_the_lowest_three_branches_in_100_nm_grains": 65, "lattice_thermal_diffusivity_mm2_per_s": 2.0, "isochoric_heat_capacity_MJ_per_m3_K": 1.39, "heat_carriers": {"median_free_path_nm": 31, "median_speed_km_per_s": 2.2, "median_lifetime_ps": 12, "percent_of_heat_capacity_that_carries_half_the_heat": 1.0}, "frequency_below_which_heat_is_carried_cm-1": {"50%": 43, "90%": 108}, "percent_of_heat_by_frequency_cm-1": {"0 to 20": 15, "20 to 40": 31, "40 to 60": 22, "60 to 80": 12, "80 to 100": 8, "100 to 120": 6, "120 to 140": 3, "over 140": 4}, "percent_of_heat_by_branch": {"1": 27, "2": 23, "3": 26, "4": 3, "5": 3, "6": 3, "7 to 30": 16}, "modes_that_carry_the_most_heat": [{"branch": 3, "at": "q = (1/15, 0, 0)", "equivalent_wavevectors": 2, "frequency_cm-1": 24, "speed_km_per_s": 4.8, "lifetime_ps": 62, "percent_of_heat": 3.1}, {"branch": 3, "at": "q = (0, 0, 1/9)", "equivalent_wavevectors": 2, "frequency_cm-1": 18, "speed_km_per_s": 3.7, "lifetime_ps": 100, "percent_of_heat": 2.8}, {"branch": 1, "at": "q = (1/15, 0, 1/9)", "equivalent_wavevectors": 4, "frequency_cm-1": 17, "speed_km_per_s": 2.3, "lifetime_ps": 140, "percent_of_heat": 2.8}, {"branch": 3, "at": "q = (0, 1/3, 1/9)", "equivalent_wavevectors": 4, "frequency_cm-1": 35, "speed_km_per_s": 4.0, "lifetime_ps": 35, "percent_of_heat": 2.7}, {"branch": 2, "at": "q = (1/15, 1/3, 1/9)", "equivalent_wavevectors": 8, "frequency_cm-1": 26, "speed_km_per_s": 2.6, "lifetime_ps": 40, "percent_of_heat": 2.2}, {"branch": 3, "at": "q = (1/15, 0, 1/9)", "equivalent_wavevectors": 4, "frequency_cm-1": 33, "speed_km_per_s": 4.6, "lifetime_ps": 26, "percent_of_heat": 2.1}, {"branch": 1, "at": "q = (0, 1/3, 0)", "equivalent_wavevectors": 2, "frequency_cm-1": 17, "speed_km_per_s": 2.5, "lifetime_ps": 110, "percent_of_heat": 2.1}, {"branch": 3, "at": "q = (0, 1/3, 0)", "equivalent_wavevectors": 2, "frequency_cm-1": 28, "speed_km_per_s": 4.1, "lifetime_ps": 34, "percent_of_heat": 1.9}], "heat_capacity_weighted_anharmonic_linewidth_percent_of_frequency": 1.3, "cubic_forces_at_classical_thermal_displacements_percent_of_harmonic": 17, "four_phonon_percent_of_heat_carrying_phonons_scattering": 5, "tunnelling_percent_of_conductivity": 4}, "structure": {"cell": {"a": 4.438, "b": 16.758, "c": 7.66}, "sites": [["Sr", "4a", 0, 0.0366, 0], ["Sr", "4a", 0, 0.2037, 0.3339], ["Mg", "4a", 0, 0.405, 0.1493], ["As", "4a", 0, 0.1713, 0.7329], ["As", "4a", 0, 0.44, 0.7966]], "relaxed_in": "r²SCAN+rVV10", "starting_structure": "a calculated one, made by putting other elements into a structure from the Materials Project or the Crystallography Open Database and relaxing it with the learned potential PET-OMat"}, "ground_state": {"method": "r²SCAN+rVV10", "program": "dft", "energy_above_hull_meV_per_atom": 0, "magnetic_order": "none"}, "notes_on_the_results": {"notes": ["The conductivity would be 5% higher without four-phonon scattering, and 1% lower in the relaxation-time approximation.", "Our own correction for the longest sound waves, which phono3py's mesh samples poorly, gives 12% of the conductivity.", "The grains' walls are taken to scatter every phonon. The conductivity in grains includes 0.11 W/(m K) of tunnelling, which was calculated again with the walls' scattering added to the modes' widths. The values by axis within one grain include tunnelling.", "Tunnelling isn't calculated again for the mean values without four-phonon scattering and with one isotope of each element, but is held at 0.11 W/(m K).", "By the fitted force constants, the lowest optical mode at Γ is 78 cm⁻¹, moving the atoms mostly along b, with 52% of its kinetic energy on As (27% on As2 and 25% on As1) and 47% on Sr (29% on Sr2 and 18% on Sr1); and the lowest mode of the waves that double the cell, at q = (1, 0, 1/2) ≡ (0, 1, 1/2), is 39 cm⁻¹, with 58% of its kinetic energy on Sr (39% on Sr2 and 19% on Sr1) and 37% on As (27% on As1). Under 40 cm⁻¹ the fit can be off by tens of cm⁻¹, and can hide a weak instability. A mode can be low because its atoms are heavy, so these shares needn't show which atom is held most loosely.", "A separate calculation of its harmonic spectrum, by frozen waves, found no imaginary mode at its own wavevectors."]}, "run_times": {"this_property": ["Drawing of randomly displaced supercells: 1 s on 4 vCPUs (AMD EPYC).", "r²SCAN+rVV10 single point, 146 runs: from 6 s (30 atoms, 2×2×2 k-mesh) to 31 s (50 atoms, 18 k-points) on 16 vCPUs (AMD EPYC), summing to 31 min.", "r²SCAN DFPT permittivity and Born charges with their ground state (10 atoms, 48 k-points, 162-point k-mesh for the density and further k-points of its own for the field's response): 80 s on 16 vCPUs (AMD EPYC).", "phono3py and FourPhonon, phonon Boltzmann transport with three-phonon scattering and randomly sampled four-phonon processes, after a fit of force constants to given forces (10 atoms, 810 three-phonon q-points): 2.9 min on 16 vCPUs (Intel Xeon).", "Together these used 9.3 vCPU-hours."]}}